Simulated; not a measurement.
{"formula": "CuCoF7", "space_group": "Imma", "property": "band gap and magnetic moments under pressure", "method": {"name": "r²SCAN+U (U = 2.3 eV on Co), from cells of slightly less and more volume with the shape and atoms relaxed, at 0 K", "program": "dft", "known_error": "In our tests of r²SCAN on nine mostly stiff crystals without moments, the gap's dE/d ln V was on average 1.0 eV from the measured one and its dE/dP 7 meV per GPa, though a soft crystal's error per GPa can be many times that, and those tests say nothing of a magnet's slopes."}, "notes": ["The remaining notes are on the crystal's structure and ground state.", "r²SCAN+U can choose the wrong magnetic order, or give one to a crystal that really has none."], "caution": "Some of these results are doubtful; see the notes after them.", "values": {"gap_slope_with_pressure_meV_per_GPa": -27.0, "gap_slope_with_log_volume_eV": 0.4, "least_direct_gap_slope_with_log_volume_eV": 0.59, "log_moment_slope_with_log_volume": -0.02, "hydrostatic_bulk_modulus_GPa": 14.8}, "structure": {"cell": {"a": 7.092, "b": 10.502, "c": 6.212}, "sites": [["Cu", "4c", 0.25, 0.25, 0.25], ["Co", "4a", 0, 0, 0], ["F", "4e", 0, 0.25, 0.3501], ["F", "8h", 0, 0.0356, 0.7363], ["F", "16j", 0.1943, 0.1245, 0.0434]], "relaxed_in": "r²SCAN+U (U = 2.3 eV on Co)", "starting_structure": "a guess, made by putting other elements into another crystal's structure, and relaxing or resizing it with learned potentials"}, "ground_state": {"method": "r²SCAN+U", "program": "dft", "energy_above_hull_meV_per_atom": 21, "band_gap_eV": 0.98, "magnetic_order": "antiferromagnetic"}, "notes_on_the_results": {"notes": ["With 2% less and more volume (steps of 0.02 in ln V), and the shape and atoms relaxed, in the same magnetic order, the pressure changes by +0.35 and −0.24 GPa, which is a bulk modulus of 14.8 GPa. Each 1% of volume changes a by 0.02%, b by −0.14% and c by 1.12%.", "The r²SCAN+U gap changes by −10 meV when squeezed and by +6 meV when stretched, so dE/d ln V is 0.40 eV and dE/dP is −27.0 meV per GPa.", "The least direct gap changes by −14 meV when squeezed and by +10 meV when stretched, so its dE/d ln V is 0.59 eV and its dE/dP is −40.0 meV per GPa.", "The integral of the spin density's size, which is 0.53 μB per atom, changes by +0.04% when squeezed and by −0.04% when stretched, so d ln m/d ln V is −0.02.", "A slope of under 1 eV in the volume is within the method's error, so even its sign is unsure.", "The remaining notes are on the crystal's structure and ground state.", "In its magnetic order, a distortion strains the crystal by up to 0.7% and shifts atoms by up to 0.02 Å, which is averaged out in the structure that is given.", "The crystal has moments on Cu, which has no U, and in our tests on such compounds the gap in r²SCAN+U was typically a third of HSE06's."]}, "run_times": {"this_property": ["r²SCAN+U relaxation in a fixed cell, 9 runs (18 atoms, 180 k-points, spin-polarised): from 38 s (2 steps) to 2.0 min (5 steps) on 16 vCPUs, summing to 9.4 min.", "r²SCAN+U single point with band energies, 3 runs (18 atoms, 180 k-points, spin-polarised): from 18 s to 42 s (both of those: bands at 86 k-points) on 16 vCPUs, summing to 81 s.", "Together these used 2.9 vCPU-hours."]}}